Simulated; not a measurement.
{"formula": "Cu2FeF9", "space_group": "P-3m1", "property": "orbital make-up of the electronic states", "method": {"name": "r²SCAN+U (U = 3 eV on Cu and 2.5 eV on Fe), with Löwdin's projections of the states", "program": "our DFT code", "known_error": "In our tests on eleven compounds of Cr to Ni, VASP's U, which acts on other orbitals than our DFT code's, gave the d states 1 to 9 points more of the valence edge, in one made the lowest empty state another band's, and moved the d states' centre up by up to 0.4 eV and the anion's p down by up to 0.6 in the five where those were compared, while another choice of orbitals often changes a share by 10 to 60% of itself."}, "notes": ["Our DFT code projects the states on free atoms' orbitals, made orthogonal by Löwdin's method, and our own script averages over energy, so counts and shares are approximate.", "A shell's centre is the mean energy of the middle 80% of its filled states, over all its element's atoms, and its marks are the means around their 10% and 90% points. Its count includes its share of the bonds, so a formally empty shell has one too.", "What a shell has below the lowest energy that is counted, as in the 2s bands of N, O and F, is left out, so its count can be short.", "Energies are from the valence-band top, and states are counted down to −12 eV. A shell may have gaps between its marks, so its centre is a mean and needn't be a level. Weight in a distant band can pull a mark far out, and the centre too.", "The U lowers the filled states of the shell that it acts on and raises the empty ones, so these figures depend on its size.", "The shares of the highest filled and the lowest empty state are means over any states that are degenerate with them. Those within 0.3 eV can differ, since a flatter band nearby can outweigh that state.", "The rest of the states lies in shells that aren't named, such as most elements' outer s, or in no orbital, as between the atoms. Most metals' empty p shells aren't projected on, so their neighbours' counts and shares take in part of that weight.", "The remaining notes are on the crystal's structure and ground state.", "In our tests on five chlorides and bromides, the gap in r²SCAN with a U was up to 1.5 eV too narrow. We have tested no fluoride, whose gap may be several eV too narrow.", "r²SCAN+U can choose the wrong magnetic order, or give one to a crystal that really has none.", "Where Cu is beyond divalent, the gap and the moments can be false: r²SCAN with a U gave both to LaCuO₃, whose films are paramagnetic metals (Wang et al., arXiv:2504.07369, 2025)."], "structure": {"cell": {"a": 5.326, "c": 6.52}, "sites": [["Cu", "2d", "1/3", "2/3", 0.3366], ["Fe", "1a", 0, 0, 0], ["F", "3f", 0.5, 0, 0.5], ["F", "6i", 0.1681, 0.8319, 0.1684]], "relaxed_in": "r²SCAN+U (U = 3 eV on Cu and 2.5 eV on Fe)", "starting_structure": "a calculated one, made by putting other elements into a structure from the Materials Project or the Crystallography Open Database and relaxing it with the learned potential PET-OMat"}, "values": {"filled_shells": {"Cu 3d": {"electrons_per_atom": 8.6, "centre_eV": -4.53, "lower_mark_eV": -6.6, "upper_mark_eV": -1.3}, "Fe 3d": {"electrons_per_atom": 5.5, "centre_eV": -4.69, "lower_mark_eV": -6.3, "upper_mark_eV": -1.0}, "F 2p": {"electrons_per_atom": 5.7, "centre_eV": -1.67, "lower_mark_eV": -4.8, "upper_mark_eV": -0.3}}, "shares_within_0.3_eV_of_the_valence_band_top_percent": {"F 2p": 92, "Fe 3d": 4, "Cu 3d": 3, "the rest": 1}, "shares_within_0.3_eV_of_the_conduction_band_bottom_percent": {"Cu 3d": 64, "F 2p": 29, "Fe 3d": 1, "the rest": 6}, "shares_of_the_highest_filled_state_percent": {"F 2p": 83, "Fe 3d": 10, "Cu 3d": 6, "the rest": 1}, "shares_of_the_lowest_empty_state_percent": {"Cu 3d": 67, "F 2p": 24, "Fe 3d": 1, "the rest": 8}}, "ground_state": {"method": "r²SCAN+U", "program": "our DFT code", "energy_above_hull_meV_per_atom": 32, "magnetic_order": "antiferromagnetic"}, "run_times": {"this_property": ["Our DFT code, r²SCAN+U single point with density of states (24 atoms, 108 k-points, 720-point k-mesh for the density of states, spin-polarised): 41 s on 16 vCPUs (AMD EPYC)."]}}